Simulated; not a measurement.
{"subject": "Diffusion of one Ru adatom on W(110) with Sn in a quarter of its top layer", "series": ["Adatoms on W(110) with Sn in a quarter of its top layer, in which the adatom changes", "Ru adatoms on W(110), with a solute in a quarter of its top layer, in which the solute changes"], "substrate": "The cell has Sn₄W₆₀ and one adatom, in 10.95 × 10.95 Å at 109°, and is 22.2 Å high. It was cut from the bcc crystal (a = 3.162 Å in r²SCAN+rVV10), with close-packed rows along x, and its lowest 32 atoms are held. The added element's arrangement is a chosen model, p(2×2), and wasn't compared with others, such as mixed, clustered or misfitted ones. The clean slab was relaxed in each semilocal method, also from one random shake, which found nothing lower by over 0.02 eV. No other reconstruction was tried, whatever the real face does.", "method": {"r²SCAN+rVV10": "Plane-wave PAW in the DFT code, with a cutoff of 450 eV (the middle of a smooth one), 3 × 3 k-points centred on Γ, Gaussian smearing of 0.15 eV extrapolated to zero, and a dipole correction. Spin is collinear, with a free moment. Each site and saddle is converged to 0.03 eV/Å on DFT's own forces, and each saddle's DFT curvature along its path is negative or nearly zero, unless a doubt says otherwise. Forces had an SCF tolerance of 1e-6 eV an atom, which is looser than the default. Each energy had the default, and the program's search for lower electronic states.", "PBEsol": "Converged in the same way at its own lattice constant (-0.2%), with a cutoff of 420 eV. Its points began at r²SCAN+rVV10's, and it had no search of its own for other sites or paths.", "RPBE": "Converged in the same way at its own lattice constant (+1.1%), with a cutoff of 420 eV. Its points began at r²SCAN+rVV10's, and it had no search of its own for other sites or paths.", "search": "The learned potential PET-MAD-S v1.6.0 and then PET-OMAD-S v1.0.0, corrected to this case's 31 r²SCAN+rVV10 points, proposed the structures. From 14 unlike places it found 2 sites and traced 4 paths between sites, and 3 exchanges with one surface atom, of which DFT followed the lowest if it came within about 0.6 eV of the hops. Every energy here is DFT's, but which sites a saddle joins, and the stability of each point in other directions, rest on that corrected potential.", "left_out": "The energies have no zero-point or thermal part, and no spin–orbit coupling. The cell is neutral, and the surface has no defects but those named."}, "known_errors": ["No measurement on a strained, capped, alloyed or partly covered metal was compared. Against 87 measured barriers on flat faces, mostly of metals, r²SCAN+rVV10's median error is 26% (0.08 eV), more often too high than too low, which misses our mark of 20%. Between cases that share an adatom or a substrate and differ by over 0.1 eV, it has the right order in 169 of 186 pairs, with a mean error of 47% of the mean difference. The measurements have errors too, and those of different laboratories sometimes differ severalfold. On the 67 that all three have, the median errors are 25% in r²SCAN+rVV10, 26% in PBEsol and 19% in RPBE.", "Against 26 measured adsorption energies of metal atoms, nearly all on metals, r²SCAN+rVV10's median error is 26% (0.53 eV; always guessing the measured median gives 15%), and it binds too strongly in 21. That misses our mark of 10%.", "A harder search from other starts, begun on another potential, was made for 24 random cases of this sort. It changed none of 31 barriers by over 0.03 eV, and 2 more had a value in only one of the searches. Rearranged structures are only met by chance, and it met one over 0.1 eV below the usual search's lowest in 1 of those cases. In one its lowest site was 1.6 eV (20%) higher.", "In 15 random cases on flat metals, two more layers with a finer k-mesh and more vacuum changed barriers by a mean of 0.01 eV (2% of their mean size) and at most 0.03 eV, and adsorption energies by a mean of 0.04 eV (1% or less of their mean size) and at most 0.14 eV. In 1 case the larger cell gave no barrier. In one more the two cells' lowest sites were unlike structures, 2.8 eV apart.", "In 11 random cases on flat metals, a wider cell changed barriers by a mean of 0.01 eV (3% of their mean size) and at most 0.07 eV, and adsorption energies by a mean of 0.04 eV (1% of their mean size) and at most 0.11 eV. In one more the two cells' lowest sites were unlike structures, 1.1 eV apart."], "meanings": "An adsorption energy is from the clean slab and the free atom, and is negative where the atom binds. A barrier for hopping is the highest saddle on the lowest route that was found from the adatom's lowest site to a copy of it, less that site's energy. A structure counts as rearranged, and not as a site, if an atom of the slab has left its place, or if the adatom lies over 2 Å below where it would touch the slab from above (by covalent radii). In an exchange the adatom takes a surface atom's place, and that atom becomes the adatom. Its barrier also counts from the lowest site.", "energies_eV": {"barrier for hopping, in the easiest direction": {"r²SCAN+rVV10": 1.511, "PBEsol": 1.498, "RPBE": 1.369}, "barrier for exchange with a surface atom": {"r²SCAN+rVV10": 1.678, "PBEsol": 1.782, "RPBE": 1.519}, "adsorption energy": {"r²SCAN+rVV10": -5.681, "PBEsol": -6.671, "RPBE": -5.269}, "energy after an exchange, from the adatom's lowest site": {"r²SCAN+rVV10": -1.175}}, "agreement_between_methods": ["The barrier for hopping spans 0.142 eV among these 3 methods, or 10% of their mean size.", "The adsorption energy spans 1.402 eV among these 3 methods, or 24% of their mean size.", "Of the easiest hop and exchange, the easiest hop is lower in r²SCAN+rVV10, PBEsol and RPBE.", "They agree on the sign of each energy that more than one of them gives."], "rates_per_second": {"about": "At 25, 100, 250 and 400 °C, for crossing one copy of that saddle from the site that its barrier counts from, by transition-state theory with no tunnelling or recrossing. Every method takes r²SCAN+rVV10's prefactors, which treat the adatom alone, on a held slab, as a quantum harmonic oscillator. The prefactors haven't been checked against measurements, and an error of 0.1 eV in a barrier changes a rate 49-fold at 25 °C and 5.6-fold at 400 °C.", "hopping, in the easiest direction": {"prefactor": "1.3e12, 1.3e12, 1.3e12, 1.3e12 (from vibrations of 2.1, 3.3 and 6.5 THz at the site, and 4.8 and 7.3 THz across the saddle)", "r²SCAN+rVV10": "3.8e-14, 5.1e-9, 3.7e-3, 6.4e0", "PBEsol": "6.2e-14, 7.7e-9, 4.9e-3, 8.1e0", "RPBE": "9.4e-12, 4.3e-7, 8.6e-2, 7.5e1", "fastest_over_slowest": "2.5e2, 83, 23, 12"}, "exchange with a surface atom": {"prefactor": "1.3e12, 1.3e12, 1.3e12, 1.3e12 (assumed to be that for hopping in the easiest direction, so these rates may be tenfold off or more)", "r²SCAN+rVV10": "5.6e-17, 2.9e-11, 9.0e-5, 3.6e-1", "PBEsol": "9.8e-19, 1.1e-12, 9.0e-6, 6.0e-2", "RPBE": "2.7e-14, 4.0e-9, 3.1e-3, 5.6e0", "fastest_over_slowest": "2.8e4, 3.6e3, 3.4e2, 93"}}, "routes_in_r²SCAN+rVV10": {"barrier for hopping, in the easiest direction": "Routes of this height span the whole plane. On the corrected potential one of them has 2 moves, of 3.1 and 2.3 Å, and advances by (-1.8, 5.2) Å.", "barrier for exchange with a surface atom": "On the corrected potential the Sn atom that is pushed out ends 4.4 Å from where the adatom was."}, "sites_and_saddles_in_r²SCAN+rVV10": {"lowest site": {"place": "0.3 Å from a long bridge (the lattice's own site)", "nearest_neighbours_A": "2 W at 2.43, 1 W at 2.65", "height_over_the_clean_slab's_outermost_atom_A": 1.18, "most_displaced_atom_of_the_slab": "Sn, by 0.08 Å", "adatom's_Bader_charge_e": -0.61, "adatom's_Hirshfeld_moment_muB": 0.52, "cell's_moment_muB": 0.52, "change_in_the_work_function_eV": -0.32, "atoms_around_the_adatom_A": "Ru 0.00 0.00 0.00; W 1.18 1.16 -1.79; W -0.70 -1.50 -1.79; W -1.60 1.13 -1.78; Sn 2.12 -1.50 -1.12; Sn 0.31 3.75 -1.18; Sn -3.43 -1.55 -1.18; W 0.29 -0.20 -3.94"}, "saddle of the hop": {"energy_over_the_lowest_site_eV": 1.511, "place": "0.5 Å from a short bridge", "nearest_neighbours_A": "1 W at 2.21", "height_over_the_clean_slab's_outermost_atom_A": 1.35, "most_displaced_atom_of_the_slab": "Sn, by 0.29 Å", "adatom's_Bader_charge_e": -0.42, "adatom's_Hirshfeld_moment_muB": 0.0, "change_in_the_work_function_eV": -0.25, "adatom's_rough_share_of_the_motion_along_the_path": 0.92, "atoms_around_the_adatom_A": "Ru 0.00 0.00 0.00; W -0.32 0.89 -1.99; Sn 0.59 -2.05 -1.34; W 2.40 0.83 -1.95; W -2.17 -1.77 -1.98; W -3.07 0.82 -1.97; Sn -1.23 3.37 -1.24"}, "saddle of the exchange": {"energy_over_the_lowest_site_eV": 1.678, "nearest_neighbours_A": "2 W at 2.37", "height_over_the_clean_slab's_outermost_atom_A": 1.01, "most_displaced_atom_of_the_slab": "Sn, by 2.01 Å, with its neighbours 1 Ru at 2.68, 2 W at 2.75 Å", "adatom's_Bader_charge_e": -0.44, "adatom's_Hirshfeld_moment_muB": 0.75, "cell's_moment_muB": 0.82, "change_in_the_work_function_eV": 0.07, "adatom's_rough_share_of_the_motion_along_the_path": 0.56, "atoms_around_the_adatom_A": "Ru 0.00 0.00 0.00; W 1.60 0.74 -1.58; W -0.16 -1.75 -1.58; Sn -2.16 1.52 0.42; W 2.60 -1.84 -1.63; W 0.84 3.32 -1.65; W -2.85 -1.90 -1.65; W 0.77 -0.55 -3.81; W -1.83 3.30 -1.65; W -3.73 0.62 -1.65"}, "end of the exchange": {"energy_over_the_lowest_site_eV": -1.175, "nearest_neighbours_A": "2 W at 2.64, 2 W at 2.65, 2 W at 2.82, 1 Sn at 2.85, 1 W at 3.03, 1 W at 3.07", "height_over_the_clean_slab's_outermost_atom_A": -0.67, "most_displaced_atom_of_the_slab": "Sn, by 2.36 Å, with its neighbours 2 W at 2.76, 1 Ru at 2.85 Å", "place": "in the place of the atom that it pushed out", "adatom's_Bader_charge_e": -0.71, "adatom's_Hirshfeld_moment_muB": 0.0, "change_in_the_work_function_eV": 0.11, "atoms_around_the_adatom_A": "Ru 0.00 0.00 0.00; W 0.90 1.32 -2.10; W -0.95 -1.29 -2.10; W 2.65 0.02 0.04; W 0.86 -2.50 0.04; W -0.86 2.68 0.03; W -2.82 -0.08 0.03; Sn -1.51 1.07 2.17; W 1.78 -1.26 -2.11; W -1.82 1.29 -2.11; W 1.81 2.61 0.03; W -1.85 -2.57 0.04"}, "other site 1": {"energy_over_the_lowest_site_eV": 0.363, "nearest_neighbours_A": "1 W at 2.33, 1 Sn at 2.58, 2 W at 2.64", "height_over_the_clean_slab's_outermost_atom_A": 1.1, "most_displaced_atom_of_the_slab": "Sn, by 0.80 Å", "adatom's_Bader_charge_e": -0.65, "adatom's_Hirshfeld_moment_muB": 0.0, "change_in_the_work_function_eV": -0.2, "atoms_around_the_adatom_A": "Ru 0.00 0.00 0.00; W -0.89 -1.25 -1.76; Sn 1.44 2.04 -0.65; W 1.91 -0.74 -1.66; W -1.34 1.56 -1.66; W 0.13 0.18 -3.88; W 0.06 -3.77 -1.74; W -3.57 -1.20 -1.74"}}, "clean_surface": {"work_function_eV": {"r²SCAN+rVV10": 4.54, "PBEsol": 4.51, "RPBE": 4.25}}, "free_atom": {"moment_muB": {"r²SCAN+rVV10": 4.0, "PBEsol": 4.0, "RPBE": 4.0}}, "run_times": ["r²SCAN+rVV10 relaxation of a bulk metal in the DFT code (1 atoms): 9 s on 8 vCPUs (AMD EPYC).", "r²SCAN+rVV10 relaxation of a clean slab (64 atoms): 370 s on 16 vCPUs (AMD EPYC).", "search for sites and paths on the learned potential PET-MAD-S v1.6.0 (65 atoms): 232 s on 8 vCPUs (Intel Xeon).", "r²SCAN+rVV10 single points that steer the search in the DFT code, 8 runs (65 atoms): 200 to 591 s each on 16 vCPUs (AMD EPYC, Intel Xeon).", "search for sites and paths on the learned potential PET-OMAD-S v1.0.0, corrected to the DFT points so far, 3 runs (65 atoms): 149 to 205 s each on 8 vCPUs (AMD EPYC, Intel Xeon).", "r²SCAN+rVV10 points that settle a minimum, and its search for lower states, in the DFT code, 3 runs (65 atoms): 666 to 3,823 s each on 16 vCPUs (AMD EPYC, Intel Xeon).", "r²SCAN+rVV10 points that settle a saddle, and its search for lower states, in the DFT code, 2 runs (65 atoms): 489 to 2,947 s each on 16 vCPUs (AMD EPYC, Intel Xeon).", "r²SCAN+rVV10 single point of a clean slab, with the search for lower states, in the DFT code (64 atoms): 754 s on 16 vCPUs (AMD EPYC).", "r²SCAN+rVV10 states of a free atom in the DFT code (1 atoms): 40 s on 8 vCPUs (AMD EPYC).", "r²SCAN+rVV10 single points for the adatom's vibrations in the DFT code, 2 runs (65 atoms): 847 to 1,941 s each on 16 vCPUs (Intel Xeon).", "PBEsol relaxation of a bulk metal in the DFT code (1 atoms): 8 s on 8 vCPUs (AMD EPYC).", "PBEsol relaxation of a clean slab, 2 runs (64 atoms): 31 to 186 s each on 16 vCPUs (AMD EPYC, Intel Xeon).", "PBEsol single point of a clean slab, with the search for lower states, in the DFT code (64 atoms): 364 s on 16 vCPUs (Intel Xeon).", "PBEsol states of a free atom in the DFT code (1 atoms): 14 s on 8 vCPUs (AMD EPYC).", "PBEsol points that settle a minimum, and its search for lower states, in the DFT code (65 atoms): 1,102 s on 16 vCPUs (Intel Xeon).", "PBEsol points that settle a saddle, and its search for lower states, in the DFT code, 2 runs (65 atoms): 2,412 to 2,803 s each on 16 vCPUs (Intel Xeon).", "RPBE relaxation of a bulk metal in the DFT code (1 atoms): 7 s on 8 vCPUs (AMD EPYC).", "RPBE relaxation of a clean slab, 2 runs (64 atoms): 29 to 576 s each on 16 vCPUs (Intel Xeon).", "RPBE single point of a clean slab, with the search for lower states, in the DFT code (64 atoms): 272 s on 16 vCPUs (Intel Xeon).", "RPBE states of a free atom in the DFT code (1 atoms): 16 s on 8 vCPUs (AMD EPYC).", "RPBE points that settle a minimum, and its search for lower states, in the DFT code (65 atoms): 664 s on 16 vCPUs (Intel Xeon).", "RPBE points that settle a saddle, and its search for lower states, in the DFT code, 2 runs (65 atoms): 624 to 1,307 s each on 16 vCPUs (Intel Xeon)."]}